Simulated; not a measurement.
{"formula": "Al2Ge2O7", "space_group": "C2/c", "property": "point defect", "of": {"defect": "interstitial Ge"}, "method": {"name": "HSE06 supercell at one k-point, with the atoms held where r²SCAN left them after a search in PBEsol, and corrected for its size", "program": "VASP 6.6.1, with our DFT code for the band gap and the permittivities, and pydefect 0.10.1 for the correction", "known_error": "This sort of defect wasn't checked systematically, but donors' levels deeper than 0.1 eV were 0.3 eV from measured ones on average, and anion vacancies' 0.5 eV."}, "notes": ["Charges from +4 to 0 were calculated, in a supercell of 88 atoms whose images lie 9.8 Å apart. There, at one mean-value k-point, away from Γ, VASP relaxed 20 defect structures with PBEsol, and then, with r²SCAN, the best at each charge that the defect held. A relaxation stops, often at its first step in the second functional, once it is predicted to gain under 4 meV more in the first or 8 meV in the second, and that gain is counted. One that runs out of steps may have up to 50 meV left. The size correction (after Kumagai and Oba) uses a static permittivity of 6.1 to 9.1 by axis.", "Only its likeliest places were calculated, so a lower one may have been missed. Only the nearest neighbours are listed, so longer bonds may be left out.", "The remaining notes are on the crystal's structure and ground state.", "The gap in r²SCAN is typically 20 to 30% too narrow, by our tests."], "caution": "Some of these results are doubtful; see the notes after them.", "values": {"host_band_gap_eV": 5.62, "stable_charges": [4, 2, 0], "further_charges_may_be_stable": true, "transition_levels": [{"charges": "+4/+2", "above_valence_band_eV": 1.49, "below_conduction_band_eV": 4.13}, {"charges": "+2/0", "above_valence_band_eV": 3.66, "below_conduction_band_eV": 1.96}]}, "structure": {"cell": {"a": 7.159, "b": 7.742, "c": 9.716, "beta": 110.5}, "sites": [["Al", "8f", 0.1706, 0.0769, 0.4788], ["Ge", "8f", 0.2406, 0.2518, 0.7945], ["O", "4e", 0, 0.6657, 0.25], ["O", "8f", 0.1008, 0.0831, 0.1026], ["O", "8f", 0.2111, 0.2723, 0.3714], ["O", "8f", 0.2135, 0.4314, 0.1016]], "relaxed_in": "r²SCAN", "starting_structure": "a measured one from the Crystallography Open Database"}, "ground_state": {"method": "r²SCAN", "program": "our DFT code", "energy_above_hull_meV_per_atom": 28, "magnetic_order": "none"}, "notes_on_the_results": {"notes": ["VASP then ran HSE06 on five of the defect's structures and on the perfect cell, with the atoms held. Those are the states that were stable in r²SCAN or might become so, and the hybrid hasn't tested any other charge. The valence-band top is the perfect cell's highest level, moved by r²SCAN's step from its k-point to the true top, and the gap of 5.6 eV is HSE06's by our DFT code.", "As the Fermi level rises through the gap, the defect's charge goes from +4 to +2, then 0. (+4/+2) lies 1.49 eV above the valence-band top and 4.13 eV below the conduction-band bottom. It takes more than one electron at once (negative U), and there the charge +3 lies 0.19 eV higher. (+2/0) lies 3.66 eV above the valence-band top and 1.96 eV below the conduction-band bottom. It takes more than one electron at once (negative U), and there the charge +1 lies 0.83 eV higher. No negative state was found to be stable in the gap.", "Counting from the valence-band top, the study from r²SCAN's energies, in the same gap, has (+4/+2) at 1.46 eV; (+2/0) at 3.63 eV.", "At a charge of +2, it has 2 O at 1.90 to 1.96 Å. At a charge of 0, it has 1 O at 2.02 Å and 1 Ge at 2.40 Å, and 2 O atoms have moved 1.7 to 2.1 Å away from it. At a charge of +4, it has 5 O at 1.81 to 1.96 Å, and 2 Al atoms have moved 1.1 to 1.2 Å off their sites.", "No run was made at a negative charge, since the search stops where PBEsol shows no level of the defect's own for more electrons, so such a state isn't ruled out.", "HSE06 often makes so wide a gap too narrow, by a few tenths of an eV or, in the widest, by over 2 eV, so levels may lie further from one edge or both than is given, and one just inside the true gap may be missed."]}, "run_times": {"this_property": ["Our DFT code, r²SCAN single point (22 atoms, 45 k-points): 7 s on 4 vCPUs (AMD EPYC 9R45).", "Our DFT code, HSE06 single point with band energies (22 atoms, 30 k-points, bands at 1 k-point): 48 s on 16 vCPUs (AMD EPYC).", "Our DFT code, r²SCAN single point with band energies (22 atoms, 75 k-points, bands at 4 k-points): 14 s on 4 vCPUs (AMD EPYC).", "Our DFT code, r²SCAN DFPT Γ-point phonons, permittivity and Born charges with their ground state (22 atoms, 45 k-points, further k-points of its own for the field's response): 35 s on 16 vCPUs (AMD EPYC).", "pydefect, finite-size charge corrections, 23 runs: 2 to 3 s each on 4 vCPUs, summing to 52 s.", "Its runs, timed or not, include those on the perfect crystal, and the semilocal search for the defect's structures."]}}